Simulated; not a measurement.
{"formula": "Rb2TlVI6", "space_group": "R-3", "property": "orbital make-up of the electronic states", "method": {"name": "r²SCAN+U+rVV10 (U = 1 eV on V), with Löwdin's projections of the states", "program": "our DFT code", "known_error": "In our tests on eleven compounds of Cr to Ni, VASP's U, which acts on other orbitals than our DFT code's, gave the d states 1 to 9 points more of the valence edge, in one made the lowest empty state another band's, and moved the d states' centre up by up to 0.4 eV and the anion's p down by up to 0.6 in the five where those were compared, while another choice of orbitals often changes a share by 10 to 60% of itself."}, "notes": ["Our DFT code projects the states on free atoms' orbitals, made orthogonal by Löwdin's method, and our own script averages over energy, so counts and shares are approximate.", "A shell's centre is the mean energy of the middle 80% of its filled states, over all its element's atoms, and its marks are the means around their 10% and 90% points. Its count includes its share of the bonds, so a formally empty shell has one too.", "Energies are from the valence-band top, and states are counted down to −17 eV. A shell may have gaps between its marks, so its centre is a mean and needn't be a level. Weight in a distant band can pull a mark far out, and the centre too.", "The U lowers the filled states of the shell that it acts on and raises the empty ones, so these figures depend on its size.", "The shares of the highest filled and the lowest empty state are means over any states that are degenerate with them. Those within 0.3 eV can differ, since a flatter band nearby can outweigh that state.", "The rest of the states lies in shells that aren't named, such as most elements' outer s, or in no orbital, as between the atoms. Most metals' empty p shells aren't projected on, so their neighbours' counts and shares take in part of that weight.", "These states are calculated without spin–orbit coupling, which would split I 5p, Rb 4p and Tl 6p.", "The remaining notes are on the crystal's structure and ground state.", "In our tests on five chlorides and bromides, the gap in r²SCAN with a U was up to 1.5 eV too narrow.", "r²SCAN+U+rVV10 can choose the wrong magnetic order, or give one to a crystal that really has none."], "caution": "The crystal's structure or ground state is in some doubt; see the notes after the results.", "structure": {"cell": {"a": 8.728, "c": 19.091}, "sites": [["Rb", "6c", 0, 0, 0.2515], ["Tl", "3a", 0, 0, 0], ["V", "3b", 0, 0, 0.5], ["I", "18f", 0.0448, 0.4391, 0.2494]], "relaxed_in": "r²SCAN+U+rVV10 (U = 1 eV on V)", "starting_structure": "a calculated one from the Alexandria database"}, "values": {"filled_shells": {"Rb 4p": {"electrons_per_atom": 6.0, "centre_eV": -10.29, "lower_mark_eV": -10.3, "upper_mark_eV": -10.3}, "Tl 6s": {"electrons_per_atom": 1.9, "centre_eV": -4.04, "lower_mark_eV": -5.2, "upper_mark_eV": -0.3}, "Tl 6p": {"electrons_per_atom": 1.0, "centre_eV": null, "lower_mark_eV": null, "upper_mark_eV": -0.9}, "V 3d": {"electrons_per_atom": 3.5, "centre_eV": -1.76, "lower_mark_eV": -2.9, "upper_mark_eV": -0.5}, "I 5p": {"electrons_per_atom": 5.5, "centre_eV": -1.52, "lower_mark_eV": -2.9, "upper_mark_eV": -0.4}}, "shares_within_0.3_eV_of_the_valence_band_top_percent": {"I 5p": 80, "Tl 6s": 13, "V 3d": 6, "the rest": 2}, "shares_within_0.3_eV_of_the_conduction_band_bottom_percent": {"V 3d": 86, "I 5p": 12, "the rest": 2}, "shares_of_the_highest_filled_state_percent": {"I 5p": 87, "Tl 6s": 11, "the rest": 2}, "shares_of_the_lowest_empty_state_percent": {"V 3d": 87, "I 5p": 11, "the rest": 1}}, "ground_state": {"method": "r²SCAN+U+rVV10", "program": "our DFT code", "energy_above_hull_meV_per_atom": 43, "magnetic_order": "antiferromagnetic", "kind_of_order_is_decided_in_this_method": false}, "notes_on_the_results": {"notes": ["Part of Tl 6p lies far down, among the s bands, which pull its lower mark down to −11.8 eV, and can pull its centre too, which comes out at −4.03 eV, so neither is given as a value.", "The highest energy at which Rb 4p holds most of the states is −10.19 eV, and the next band begins 4.80 eV above that.", "The remaining notes are on the crystal's structure and ground state.", "The magnetic order is undecided, since the lowest states are too close to rank with confidence. The spins lie 8.1 Å or more apart and hardly couple, so they would be paramagnetic at all but the lowest temperatures.", "The electrons with a U may settle in several states, and this is the lowest that a search found in this cell."]}, "run_times": {"this_property": ["Our DFT code, r²SCAN+U+rVV10 single point with density of states (20 atoms, 48 k-points, 256-point k-mesh for the density of states, spin-polarised): 3.6 min on 16 vCPUs (AMD EPYC)."]}}